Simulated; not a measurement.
{"fragment": "Nb(CH3)Cl2", "formula": "NbCH3Cl2", "face": "NbSi₂(10-12)", "about": "Part of a network of reactions for the thermal atomic layer deposition of NbSi2 on itself. The slab was cut from the crystal at rev-vdW-DF2's lattice (a = 4.810, c = 6.607 Å), and is 7.6 Å thick, with its lowest 52% of atoms held and Si outermost. In rev-vdW-DF2 it had the lowest surface energy, by only 1 to 3%, of 24 endings of 6 low-index faces that aren't polar, each in its smallest cell, at chemical potentials midway between those of the film's equilibria with its two neighbouring solids. In rev-vdW-DF2's tests of this slab with Cl, CO and an adatom, a finer k-mesh than the energies' moved an energy of adsorption by up to 0.006 eV (0.5%), a wider cell (where the site was the same) by 0.01 eV (1.0%), and more held layers by 0.03 eV (2.5%), where the percentages are of those energies' mean size.", "method": "Plane-wave PAW DFT. rev-vdW-DF2 made the structures and vibrations, from starts that learned potentials proposed, and r²SCAN+rVV10, optB88-vdW and RPBE are single points on those structures. optB88-vdW is close kin to rev-vdW-DF2, so their agreement shows little, and RPBE has no dispersion, so it binds large fragments too weakly. A star marks what is adsorbed. Each fragment is alone in its cell on a clean face, where a film that grows is crowded and rough. Energies are electronic, with no zero-point energy unless they say so. The slab is Nb27Si60, with its lowest 45 atoms held, in a cell of 1.53 nm² by 25 Å, with a dipole correction. Its k-mesh is 2×2 shifted for structures and 3×3 shifted for energies, which are extrapolated from a Gaussian smearing of 0.2 eV. Each energy had a search for lower electronic states. rev-vdW-DF2's also tested for a magnet, and the other methods have spin only where it found one. Free molecules and solids were relaxed in rev-vdW-DF2 too, in cells and meshes of their own, and each method has one cutoff for them and the slab. Atoms count as bonded within 1.22 times the sum of their covalent radii plus 0.1 Å, and hollows of different stacking aren't told apart. Wavenumbers are with the slab held still, so by the reduced mass the stretch of a bond to one of its atoms is too low, by up to about half where that atom is much the lighter.", "search": "The learned potential PET-MAD relaxed 112 starts, which were made by docking it at random sites. It then tried 64 changes to the lowest. Another learned potential relaxed 144 more starts. DFT relaxed 5 of the proposed structures.", "known_errors": ["Against 9 binding energies of H, O and small molecules on Ru, Rh and Ir, derived from measurements, the mean absolute error was 0.33 eV (29% of the mean size) in rev-vdW-DF2, 0.49 (43%) in r²SCAN+rVV10, 0.33 (29%) in optB88-vdW and 0.29 (25%) in RPBE. In rev-vdW-DF2, all of them were too strong. RPBE's error is mostly that of NH₃ and two alkanes, which it binds too weakly or not at all. In rev-vdW-DF2, 7 differences between them of over 0.2 eV (0.61 on average) were 25% off, and 100% had the right sign. So rev-vdW-DF2 missed our pass mark (0.2 eV and 25%, with differences under 50% off and 85% right in sign). Trends between faces are barely tested. No measured case had a halogen, a precursor or a large ligand, or was on Mo or a compound.", "In all 26 whole reactions that were checked against tabulated enthalpies (of metal halides, carbonyls and RuO₄), all four methods put the way from the gaseous precursor to the film too far uphill, by a mean 1.6 to 1.9 eV a molecule (47% to 57% of the mean size). Their spread doesn't show this error, and how it's shared among the steps is unknown.", "A random 75 early fragments were searched again, about three times as hard and from another seed. In rev-vdW-DF2 that found a state over 0.1 eV lower (3% of a mean formation energy) in 6 of them, by at most 0.8 eV. The larger ones among them had had about 50 to 65 starts on PET-MAD, where later ones have 112."], "first_starts_that_became_something_else_on_PET-MAD": {"NbCl2* + CH3*": 8, "Nb(CH3)Cl* + Cl*": 2}, "formation_energy_eV": {"reaction": "Nb(solid) + CH4(g) + 2 HCl(g) → Nb(CH3)Cl2* + 1.5 H2(g)", "rev-vdW-DF2": -2.87, "r²SCAN+rVV10": -3.26, "optB88-vdW": -2.96, "RPBE": -1.81, "range": "1.45 eV, 53% of their mean size (0.39 eV without RPBE)", "signs": "agree"}, "in_rev-vdW-DF2": {"bonded": "Nb to 2 Nb and 4 Si; C to 1 Nb; H to 1 Nb; Cl to 1 Nb", "bonds_to_the_slab_Å": {"Nb1–Si(s)": [2.6, 2.6, 2.66, 2.89], "Nb1–Nb(s)": [2.95, 3.41], "C2–Nb(s)": [2.56], "H3–Nb(s)": [2.26], "Cl7–Nb(s)": [2.56]}, "own_bonds_Å": {"Nb1–C2": 2.25, "C2–H3": 1.12, "C2–H4": 1.11, "C2–H5": 1.1, "Nb1–Cl6": 2.38, "Nb1–Cl7": 2.51}, "bader_charge_e": -0.23, "bader_charges_e": {"Nb1": 1.39, "C2": -0.47, "H3": -0.02, "H4": 0.03, "H5": 0.04, "Cl6": -0.57, "Cl7": -0.61}, "work_function_eV": {"clean": 4.98, "with_it": 5.13}, "d_band_centre_of_the_bonded_atoms_when_clean_eV": 0.64, "largest_move_of_a_slab_atom_Å": 0.93, "wavenumbers_cm-1": "54 64 85 130 147 177 184 213 256 282 294 340 435 582 697 1212 1319 1381 2736 2902 3022", "poses_and_their_eV_above_it_on_the_structures_mesh": [["Nb to 2 Nb and 4 Si; C to 1 Nb; H to 1 Nb; Cl to 1 Nb", 0.0], ["Nb to 2 Nb and 4 Si; Cl to 1 Nb (×2)", 0.24], ["Nb to 3 Nb and 3 Si; Cl to 1 Nb (×2)", 0.62], ["Nb to 3 Nb and 3 Si; C to 1 Nb; H to 1 Nb; Cl to 1 Nb", 0.67]], "structure_Å": "Nb1 0.00 0.00 1.06; C2 0.31 2.07 1.89; H3 0.19 3.10 1.46; H4 -0.57 1.99 2.55; H5 1.23 2.09 2.50; Cl6 1.17 -0.80 2.97; Cl7 -1.90 -1.48 1.77; Si(s) -0.27 -0.21 -1.52; Nb(s) 0.50 2.36 -0.64; Nb(s) -2.70 -1.19 -0.64; Si(s) 1.57 -1.80 -0.58; Si(s) 2.33 0.57 -0.08; Si(s) -1.97 1.30 -0.03"}, "doubts": ["Some of these results are doubtful; see the notes after them."], "notes_on_the_results": {"doubts": ["It moves distant atoms of the slab by up to 0.93 Å, so its energy may include a change of the face itself."]}, "run_times": ["a search for a fragment's poses with the learned potential PET-MAD (94 atoms): 1,462 s on 16 vCPUs (Intel Xeon).", "relaxations with a learned potential, and not DFT (94 atoms): 21 s on one shared H100.", "rev-vdW-DF2 relaxation of a slab, 6 runs (87 to 94 atoms): 33 to 438 s each on 16 vCPUs (AMD EPYC, Intel Xeon).", "rev-vdW-DF2 single point on a slab, with a search for lower electronic states, 3 runs (87 to 94 atoms): 16 to 203 s each on 16 vCPUs (AMD EPYC).", "r²SCAN+rVV10 single point on a slab, with a search for lower electronic states, 2 runs (87 to 94 atoms): 89 to 327 s each on 16 vCPUs (AMD EPYC, Intel Xeon).", "optB88-vdW single point on a slab, with a search for lower electronic states, 2 runs (87 to 94 atoms): 48 to 51 s each on 16 vCPUs (AMD EPYC).", "RPBE single point on a slab, with a search for lower electronic states, 2 runs (87 to 94 atoms): 24 to 52 s each on 16 vCPUs (AMD EPYC).", "rev-vdW-DF2 force constants of an adsorbate by finite differences in the DFT code, 2 runs (94 atoms): 278 to 355 s each on 16 vCPUs (AMD EPYC)."]}